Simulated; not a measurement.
{"material": "InP₃ on Ga₂AsSb(001)", "family": "metallic compounds on III–V and II–VI semiconductors", "design": {"semiconductor": "Ga2AsSb", "face": "(001)", "contact": "InP3"}, "name": "InP₃ on Ga₂AsSb(001)", "semiconductor": "Ga2AsSb", "semiconductor_face": "(001)", "contact": "InP3", "contact_structure": "relaxed from COD 1536650", "contact_space_group": "R-3m", "spin": "none, so any magnetic order is left out", "terminating_element": null, "segregated_element": null, "method": "Periodic cells of alternating semiconductor and contact, each with two interfaces and its own orientation of the contact, which takes the strain. The learned potential PET-MAD chose each cell's endings and arrangement. Our DFT code then relaxed all but the semiconductor's middle in r²SCAN (PAW, 480 eV). A barrier joins r²SCAN's Fermi level to the bulk's HSE06 band edges through the electrostatic potential in that middle, with spin–orbit coupling in the valence edge. It and the interface energy are means of the cell's two interfaces. The interface energy is against the bulk semiconductor and the strained contact, whose strain energy is the learned potential's, at the chemical potentials given, which are in the middle of any range that is left free, and against the pure element for any added atoms. That with no reservoir has each cell at the potentials that favour it least, of those that the two crystals allow with the difference between the two mixed elements held as given. A relaxation has settled once its forces are under 0.12 eV/Å and the next step promises under 0.03 eV, or once they are under 0.35 eV/Å and two steps have gained under 0.03 eV.", "check_against_measurements": {"summary": "This method failed its comparison with measurements on such contacts. Against 47 published barriers of cleanly laid contacts on III–V crystals, nearly all pure metals and two on an antimony-covered face, it was 0.30 eV off (root mean square), and 0.19 eV too low on average. The difference between two contacts on one crystal was 0.22 eV off, which is worse than the 0.17 eV of predicting none, though the difference between two semiconductors under one metal did beat that. These compounds, the ordered alloys and interface energies are unchecked. So these values are this method's, and aren't known to be a real contact's.", "properties": {}}, "notes": ["arsenic's chemical potential is against its layers as r²SCAN relaxed them, which lie much further apart than in grey arsenic", "every interface is clean and at 0 K; the search lets the outer 3 to 4 Å of each crystal mix, which for a reactive metal can take up most or all of the contact, as that may be only 11 Å thick", "the search is short and can miss the lowest arrangement, and the barriers have no image lowering or band bending", "the k-mesh is shifted to leave out the zone's centre, so states at a band's very edge aren't sampled; a negative barrier means that the Fermi level lies in the band, and its size is rough", "VASP supplied the band edges' small steps from the k-mesh to the true extrema, and the spin–orbit shift", "the two mixed elements' chemical potentials differ as the energies of formation of GaAs and GaSb do, or as nearly as the contact allows", "Ga₂AsSb is an ordered crystal, which stands for the alloy with equal parts", "a parent compound's calculated gap is 0.2 to 0.4 eV too narrow, so this crystal's is probably narrower than the real alloy's"], "caution": "Some of these results are doubtful; see the notes after them.", "electron_barrier_eV": 0.26, "hole_barrier_eV": 0.15, "hse06_band_gap_eV": 0.41, "interface_energy_J_per_m2": 0.83, "interface_energy_with_no_reservoir_J_per_m2": 0.95, "values_are": "means over the cells", "cells_without_a_result": 0, "barrier_standard_error_eV": 0.14, "barrier_standard_error_is": "from the 0.14 eV by which such a contact's cells usually scatter", "chemical_potentials_against_the_elements_eV": {"Ga": -0.2, "As": -0.63, "Sb": -0.2, "In": -0.29, "P": -0.1}, "cells": [{"contact_face": "(02-21)", "contact_strains_percent": [5.9, -6.6], "area_angstrom2": 104.6, "formula": "As24Ga54In17P47Sb24", "electron_barrier_eV": 0.26, "hole_barrier_eV": 0.15, "interface_energy_J_per_m2": 0.83, "k_mesh": [4, 2, 1], "largest_force_eV_per_angstrom": 0.06, "relaxation_settled": true, "thickest_mixed_layer_angstrom": 4.1, "contact_atoms": 64, "contact_atoms_over_3.6_angstrom_from_the_semiconductors": 33, "structure_from_the_learned_potential": {"lattice_angstrom": [[8.351, 0.0, 0.0], [0.0, 12.527, 0.0], [-0.083, 2.913, 38.249]], "species": ["P", "P", "P", "P", "P", "P", "In", "In", "In", "P", "P", "P", "P", "In", "P", "P", "P", "Ga", "P", "Ga", "Ga", "Ga", "Ga", "Ga", "Sb", "Sb", "Sb", "Sb", "Sb", "Sb", "Ga", "Ga", "Ga", "Ga", "Ga", "Ga", "As", "As", "As", "As", "As", "As", "Ga", "Ga", "Ga", "Ga", "Ga", "Ga", "Sb", "Sb", "Sb", "Sb", "Sb", "Sb", "Ga", "Ga", "Ga", "Ga", "Ga", "Ga", "As", "As", "As", "As", "As", "As", "Ga", "Ga", "Ga", "Ga", "Ga", "Ga", "Sb", "Sb", "Sb", "Sb", "Sb", "Sb", "Ga", "Ga", "Ga", "Ga", "Ga", "Ga", "As", "As", "As", "As", "As", "As", "Ga", "Ga", "Ga", "Ga", "Ga", "Ga", "Sb", "Sb", "Sb", "Sb", "Sb", "Sb", "Ga", "Ga", "Ga", "Ga", "Ga", "Ga", "As", "As", "As", "As", "As", "As", "Ga", "Ga", "Ga", "Ga", "Ga", "In", "In", "P", "P", "P", "P", "P", "P", "P", "P", "P", "P", "In", "In", "P", "In", "Ga", "In", "In", "P", "P", "P", "P", "P", "P", "P", "P", "P", "P", "In", "In", "P", "P", "P", "P", "In", "In", "P", "P", "P", "P", "P", "P", "P", "P", "In", "In"], "cartesian_positions_angstrom": [[1.432, 1.106, -17.404], [5.878, 7.163, -17.012], [1.335, 1.232, -15.272], [5.422, 11.618, -15.581], [1.254, 5.234, -15.381], [2.837, 8.408, -15.102], [4.802, 6.979, -14.735], [3.816, 2.53, -15.062], [7.959, 8.591, -14.968], [7.729, 1.845, -14.611], [1.584, 11.687, -14.711], [5.596, 4.56, -14.757], [1.917, 4.51, -13.413], [6.266, -0.003, -13.28], [1.714, 8.459, -13.255], [6.267, 8.19, -13.039], [2.691, 12.21, -12.98], [0.023, 3.217, -12.862], [6.23, 4.228, -12.7], [4.813, 2.18, -12.562], [1.932, 6.417, -11.993], [6.31, 10.278, -11.848], [2.227, 10.3, -11.817], [6.299, 6.329, -11.583], [0.608, 2.13, -10.369], [4.034, 6.32, -10.283], [0.073, 10.365, -10.279], [4.264, 10.335, -10.194], [3.534, 2.112, -10.225], [0.072, 6.28, -10.119], [0.053, 12.52, -8.778], [0.098, 4.109, -8.664], [4.102, 12.505, -8.723], [4.084, 4.21, -8.698], [4.175, 8.311, -8.588], [0.025, 8.38, -8.588], [6.263, 0.057, -7.407], [6.26, 4.138, -7.391], [6.273, 8.335, -7.248], [2.07, 12.517, -7.275], [2.097, 4.203, -7.202], [2.099, 8.367, -7.221], [6.263, 10.478, -5.942], [6.261, 2.096, -5.946], [6.269, 6.22, -5.929], [2.085, 10.451, -5.882], [2.09, 2.084, -5.891], [2.086, 6.29, -5.867], [0.0, 10.439, -4.326], [8.351, 2.088, -4.326], [0.0, 6.264, -4.326], [4.176, 10.439, -4.326], [4.176, 2.088, -4.326], [4.176, 6.264, -4.326], [0.0, 0.0, -2.748], [8.351, 4.176, -2.748], [8.351, 8.351, -2.748], [4.176, 12.527, -2.748], [4.176, 4.176, -2.748], [4.176, 8.351, -2.748], [6.264, 0.0, -1.374], [6.264, 4.176, -1.374], [6.264, 8.351, -1.374], [2.088, 12.527, -1.374], [2.088, 4.176, -1.374], [2.088, 8.351, -1.374], [6.264, 10.439, 0.0], [6.264, 2.088, 0.0], [6.264, 6.264, 0.0], [2.088, 10.439, 0.0], [2.088, 2.088, 0.0], [2.088, 6.264, 0.0], [0.0, 10.439, 1.579], [8.351, 2.088, 1.579], [0.0, 6.264, 1.579], [4.176, 10.439, 1.579], [4.176, 2.088, 1.579], [4.176, 6.264, 1.579], [0.0, 0.0, 3.158], [8.351, 4.176, 3.158], [8.351, 8.351, 3.158], [4.176, 12.527, 3.158], [4.176, 4.176, 3.158], [4.176, 8.351, 3.158], [6.264, 0.0, 4.531], [6.264, 4.176, 4.531], [6.264, 8.351, 4.531], [2.088, 12.527, 4.531], [2.088, 4.176, 4.531], [2.088, 8.351, 4.531], [6.255, 10.459, 5.902], [6.259, 2.077, 5.934], [6.257, 6.259, 5.882], [2.1, 10.457, 5.896], [2.093, 2.082, 5.95], [2.077, 6.25, 5.885], [8.339, 6.237, 7.449], [4.169, 6.21, 7.449], [0.007, 10.542, 7.462], [8.34, 2.047, 7.549], [4.174, 10.481, 7.497], [4.19, 2.05, 7.57], [0.021, 8.4, 8.891], [4.165, 8.326, 8.946], [8.318, 4.17, 9.07], [4.211, 4.176, 9.11], [0.006, -0.007, 9.222], [4.181, -0.03, 9.208], [6.298, 8.28, 10.227], [2.069, 4.223, 10.409], [2.063, 8.406, 10.282], [6.288, 4.185, 10.542], [6.264, 12.407, 10.635], [2.099, 0.021, 10.654], [6.408, 6.31, 11.774], [6.176, 10.165, 11.782], [2.003, 6.337, 11.682], [2.094, 10.332, 11.877], [2.033, 2.242, 11.885], [6.219, 2.062, 12.253], [4.227, 7.311, 12.757], [4.115, 9.889, 13.137], [8.433, 6.359, 13.048], [8.302, 9.847, 12.993], [3.81, 2.618, 13.434], [0.24, 2.36, 13.408], [3.677, 0.724, 14.628], [3.44, 4.711, 13.991], [0.436, 8.117, 14.281], [5.851, 0.875, 14.579], [0.869, 0.8, 14.853], [0.934, 4.501, 14.66], [7.495, 11.45, 14.754], [5.008, 5.914, 15.188], [3.9, 9.726, 15.731], [6.346, 2.324, 16.332], [7.511, 7.914, 16.747], [3.385, 1.058, 17.209], [5.51, 4.431, 16.804], [1.704, 10.426, 17.029], [3.776, 7.165, 16.626], [8.308, 1.184, 16.81], [6.311, 10.275, 16.574], [0.976, 4.427, 17.168], [7.062, 5.318, 18.113], [2.859, 11.433, 18.611], [5.177, 7.908, 18.227], [1.227, 2.437, 17.986], [3.203, 5.17, 18.416], [7.356, 11.526, 18.602], [1.303, 8.562, 18.197], [5.47, 1.836, 18.566], [5.535, 6.257, 19.586], [1.394, -0.289, 20.043], [3.637, 9.188, 20.02], [7.438, 3.161, 19.94], [1.277, 6.086, 20.135], [5.606, -0.423, 20.412], [8.292, 9.289, 19.771], [3.961, 2.942, 19.774], [2.6, 7.16, 21.521], [6.932, 0.874, 21.656], [1.274, 10.468, 21.476], [5.206, 3.818, 21.396], [7.306, 7.321, 21.461], [3.086, 1.068, 21.631]]}, "structure_relaxed_in_r2scan": {"lattice_angstrom": [[8.351, 0.0, 0.0], [0.0, 12.527, 0.0], [-0.198, 2.88, 38.256]], "species": ["P", "P", "P", "P", "P", "P", "In", "In", "In", "P", "P", "P", "P", "In", "P", "P", "P", "Ga", "P", "Ga", "Ga", "Ga", "Ga", "Ga", "Sb", "Sb", "Sb", "Sb", "Sb", "Sb", "Ga", "Ga", "Ga", "Ga", "Ga", "Ga", "As", "As", "As", "As", "As", "As", "Ga", "Ga", "Ga", "Ga", "Ga", "Ga", "Sb", "Sb", "Sb", "Sb", "Sb", "Sb", "Ga", "Ga", "Ga", "Ga", "Ga", "Ga", "As", "As", "As", "As", "As", "As", "Ga", "Ga", "Ga", "Ga", "Ga", "Ga", "Sb", "Sb", "Sb", "Sb", "Sb", "Sb", "Ga", "Ga", "Ga", "Ga", "Ga", "Ga", "As", "As", "As", "As", "As", "As", "Ga", "Ga", "Ga", "Ga", "Ga", "Ga", "Sb", "Sb", "Sb", "Sb", "Sb", "Sb", "Ga", "Ga", "Ga", "Ga", "Ga", "Ga", "As", "As", "As", "As", "As", "As", "Ga", "Ga", "Ga", "Ga", "Ga", "In", "In", "P", "P", "P", "P", "P", "P", "P", "P", "P", "P", "In", "In", "P", "In", "Ga", "In", "In", "P", "P", "P", "P", "P", "P", "P", "P", "P", "P", "In", "In", "P", "P", "P", "P", "In", "In", "P", "P", "P", "P", "P", "P", "P", "P", "In", "In"], "cartesian_positions_angstrom": [[1.49, 1.16, -17.352], [5.944, 7.157, -16.98], [1.366, 1.309, -15.223], [5.423, 11.64, -15.611], [1.221, 5.237, -15.416], [2.823, 8.426, -15.183], [4.743, 6.893, -14.75], [3.859, 2.594, -15.124], [7.873, 8.686, -14.897], [7.745, 1.862, -14.556], [1.556, 11.746, -14.657], [5.674, 4.527, -14.731], [1.926, 4.498, -13.467], [6.306, -0.011, -13.318], [1.682, 8.404, -13.322], [6.146, 8.213, -13.053], [2.787, 12.184, -12.981], [0.066, 3.213, -12.803], [6.283, 4.24, -12.66], [4.79, 2.24, -12.577], [1.93, 6.38, -12.025], [6.251, 10.311, -11.832], [2.197, 10.278, -11.864], [6.28, 6.368, -11.577], [0.63, 2.136, -10.339], [4.018, 6.308, -10.286], [0.051, 10.358, -10.304], [4.214, 10.304, -10.185], [3.512, 2.09, -10.228], [0.073, 6.296, -10.147], [0.047, 12.504, -8.781], [0.096, 4.132, -8.663], [4.093, 12.481, -8.72], [4.085, 4.189, -8.702], [4.176, 8.288, -8.576], [0.028, 8.383, -8.593], [6.26, 0.046, -7.406], [6.259, 4.138, -7.386], [6.279, 8.323, -7.25], [2.06, 12.508, -7.274], [2.097, 4.211, -7.203], [2.096, 8.365, -7.22], [6.263, 10.468, -5.945], [6.261, 2.088, -5.943], [6.271, 6.213, -5.925], [2.084, 10.443, -5.88], [2.089, 2.083, -5.898], [2.085, 6.292, -5.865], [0.0, 10.439, -4.326], [8.351, 2.088, -4.326], [0.0, 6.264, -4.326], [4.176, 10.439, -4.326], [4.176, 2.088, -4.326], [4.176, 6.264, -4.326], [0.0, 0.0, -2.748], [8.351, 4.176, -2.748], [8.351, 8.351, -2.748], [4.176, 12.527, -2.748], [4.176, 4.176, -2.748], [4.176, 8.351, -2.748], [6.264, 0.0, -1.374], [6.264, 4.176, -1.374], [6.264, 8.351, -1.374], [2.088, 12.527, -1.374], [2.088, 4.176, -1.374], [2.088, 8.351, -1.374], [6.264, 10.439, 0.0], [6.264, 2.088, 0.0], [6.264, 6.264, 0.0], [2.088, 10.439, 0.0], [2.088, 2.088, 0.0], [2.088, 6.264, 0.0], [0.0, 10.439, 1.579], [8.351, 2.088, 1.579], [0.0, 6.264, 1.579], [4.176, 10.439, 1.579], [4.176, 2.088, 1.579], [4.176, 6.264, 1.579], [0.0, 0.0, 3.158], [8.351, 4.176, 3.158], [8.351, 8.351, 3.158], [4.176, 12.527, 3.158], [4.176, 4.176, 3.158], [4.176, 8.351, 3.158], [6.264, 0.0, 4.531], [6.264, 4.176, 4.531], [6.264, 8.351, 4.531], [2.088, 12.527, 4.531], [2.088, 4.176, 4.531], [2.088, 8.351, 4.531], [6.249, 10.464, 5.903], [6.258, 2.075, 5.946], [6.255, 6.257, 5.892], [2.104, 10.459, 5.9], [2.093, 2.078, 5.956], [2.076, 6.249, 5.891], [8.339, 6.245, 7.454], [4.163, 6.21, 7.454], [0.003, 10.57, 7.441], [8.344, 2.062, 7.556], [4.175, 10.478, 7.503], [4.185, 2.058, 7.578], [-0.009, 8.433, 8.861], [4.17, 8.324, 8.96], [8.306, 4.181, 9.086], [4.206, 4.182, 9.129], [0.0, 0.004, 9.23], [4.178, -0.029, 9.214], [6.311, 8.264, 10.228], [2.058, 4.25, 10.423], [2.029, 8.432, 10.235], [6.28, 4.181, 10.546], [6.256, 12.394, 10.644], [2.101, 0.02, 10.667], [6.35, 6.304, 11.817], [6.188, 10.143, 11.797], [1.957, 6.405, 11.693], [2.115, 10.308, 11.882], [2.031, 2.256, 11.893], [6.196, 2.044, 12.28], [4.164, 7.216, 12.8], [4.144, 9.804, 13.13], [8.399, 6.342, 13.073], [8.326, 9.816, 13.004], [3.821, 2.573, 13.45], [0.215, 2.362, 13.412], [3.669, 0.635, 14.665], [3.538, 4.638, 14.03], [0.464, 8.096, 14.293], [5.842, 0.785, 14.607], [0.859, 0.817, 14.861], [1.008, 4.488, 14.601], [7.545, 11.431, 14.739], [5.087, 5.824, 15.276], [3.982, 9.746, 15.703], [6.304, 2.26, 16.347], [7.534, 7.914, 16.662], [3.355, 1.008, 17.203], [5.508, 4.354, 16.893], [1.809, 10.399, 17.038], [3.825, 7.114, 16.627], [8.274, 1.166, 16.828], [6.385, 10.27, 16.586], [1.034, 4.353, 17.123], [7.113, 5.214, 18.17], [2.961, 11.36, 18.65], [5.266, 7.816, 18.165], [1.223, 2.39, 17.997], [3.16, 5.161, 18.407], [7.47, 11.586, 18.541], [1.346, 8.535, 18.167], [5.362, 1.831, 18.614], [5.62, 6.23, 19.603], [1.456, -0.251, 20.01], [3.735, 9.057, 19.932], [7.425, 3.158, 19.932], [1.304, 6.094, 20.099], [5.65, -0.457, 20.319], [8.444, 9.344, 19.755], [3.885, 2.987, 19.798], [2.519, 7.217, 21.51], [6.831, 0.865, 21.66], [1.083, 10.644, 21.495], [5.169, 3.84, 21.408], [7.191, 7.526, 21.395], [2.892, 1.235, 21.629]]}}], "notes_on_the_results": {"notes": ["in its cell the two crystals have mixed, so the interface isn't abrupt: the barrier there is that of the mixed layer found, and not of the contact's own crystal and face, and the interface energy includes the heat of that reaction, as far as this thin cell and short search let it go", "the search could add or remove atoms at the chemical potentials given, as if from a reservoir, and the interface energy includes what that gained; had the two crystals been their only source, with pure elements left over or the alloy's proportions shifted, the same cells would give 0.95 J/m², or less if those elements reacted in turn", "along (001) this ordered alloy is a stack of pure planes, and the search tried only three of each face's four endings, so which parent compound's layer meets the contact, and a surplus of up to a plane, may come from that limit or from only a slight preference"]}, "run_times": ["structure search with the learned potential PET-MAD (166 atoms): 442 s on 16 vCPUs (Intel Xeon).", "r²SCAN relaxation in our DFT code (166 atoms): 358 s on 16 vCPUs (AMD EPYC).", "r²SCAN single point in our DFT code (166 atoms): 233 s on 60 vCPUs (AMD EPYC)."]}